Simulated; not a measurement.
{"formula": "Ta2Cr3Cu", "space_group": "P6_3/mmc", "property": "magnetic ground state among collinear orders", "method": {"name": "r²SCAN", "program": "dft", "known_error": "On metals of V to Ni other than oxides and halides in our tests, it told rightly whether a magnet has a net moment or is an antiferromagnet in 82 of 96, made strong magnets' net moments 14% too large on average, and gave moments to 13 of 22 that have no magnetic order. Its competing phases and elements may have used any of our builds. Put on one zero, their energies agreed within 0.13 meV per atom in nine of ten, but about one magnetic run in fifty ended in another state."}, "notes": ["The moments are spins alone, and a site's is that within a sphere whose radius is about 0.4 of its atom's shortest bond.", "The values with spin–orbit coupling rest on a further run, with no atom moved and the spins started along c. All the others leave it out.", "Moments that are too large can reverse the polarisation's sign, as they do in iron.", "r²SCAN puts the magnetic metals Cr, Fe and Co too low in energy beside many of their compounds, so one that has been made can seem unstable, most of all where that element is among its competing phases.", "In our tests r²SCAN made most magnetic metals' net moments too large, a few by over half. A weak moment can be several times too large, and even a large one may not be real."], "caution": "Some of these results are doubtful; see the notes after them.", "structure": {"cell": {"a": 4.769, "c": 8.295}, "sites": [["Ta", "4f", "1/3", "2/3", 0.0659], ["Cr", "6h", 0.8289, 0.6578, 0.25], ["Cu", "2a", 0, 0, 0]], "relaxed_in": "r²SCAN", "starting_structure": "a calculated one from the Materials Project"}, "values": {"magnetic_order": "ferrimagnetic", "kind_of_order_is_decided_in_this_method": false, "net_moment_μB_per_formula_unit": 0.24, "magnetisation_T": 0.034, "site_moments_μB": {"Cr": [0.64, -1.03]}, "spin_polarisation_at_fermi_level_percent": -1, "with_spin_orbit": {"sizes_of_spin_moments_μB": {"Cr": {"from": 0.66, "to": 1.05}}, "net_spin_moment_μB_per_formula_unit": 0.27}, "without_it_on_the_same_k_points": {"sizes_of_spin_moments_μB": {"Cr": {"from": 0.67, "to": 1.05}}, "net_spin_moment_μB_per_formula_unit": 0.27}, "list_of_orders": [{"order": "the ground state's order (spins opposed in 2/3 of the Cr–Cr pairs at 2.31 Å, 2/3 at 4.39 Å and none at 4.96 Å)", "energy_meV_per_magnetic_atom": -4.6}, {"order": "spins opposed in 2/3 of the Cr–Cr pairs at 2.31 Å, 2/3 at 4.39 Å and 1/3 at 4.96 Å (0.4 to 0.9 μB on Cr)", "energy_meV_per_magnetic_atom": -4.3}, {"order": "spins opposed in 2/3 of the Cr–Cr pairs at 2.31 Å, 1/3 at 4.39 Å and all at 4.96 Å (0.4 to 0.8 μB on Cr)", "energy_meV_per_magnetic_atom": -3.1}, {"order": "no moments", "energy_meV_per_magnetic_atom": 0}]}, "ground_state": {"method": "r²SCAN", "program": "dft", "energy_above_hull_meV_per_atom": 114}, "notes_on_the_results": {"notes": ["Another order lies about as low in the rougher runs, and the net moment is small, so the kind of order isn't decided.", "By their coarse meshes of k-points, the list's energies can be several meV off.", "The polarisation is averaged over about 0.1 eV, and is negative since it favours the minority spin.", "Spins are opposed in 2/3 of the Cr–Cr pairs at 2.32 Å and in 2/3 at 2.45 Å.", "This is the lowest state found from 20 collinear starts. The list's distances and energies, per Cr, are from rougher runs with fewer k-points, on the structure relaxed from parallel spins. With the two compared states relaxed and with the full k-points, this state lies 5.5 meV per Cr below the state without moments.", "In its magnetic order, a distortion strains the crystal by up to 0.4%, which is averaged out in the structure that is given."]}}